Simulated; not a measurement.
{"formula": "Rb2AgBi", "space_group": "Cmcm", "property": "spin–orbit splittings at the band edges", "method": {"name": "r²SCAN with spin–orbit coupling", "program": "dft", "known_error": "In our tests on 11 semiconductors with no atom heavier than tellurium, r²SCAN's split-off energies were typically 5% under the measured ones (in Carrier and Wei, arXiv:cond-mat/0403409), while its gaps are usually too narrow, and its spin splittings have had only one test against measurement (Sakano et al., arXiv:1205.3005)."}, "notes": ["The bands, and so the gap, were made self-consistent with spin–orbit coupling, with no atom moved.", "The crystal has an inversion, which with time reversal keeps every level twofold, so no band's spins are split.", "Coordinates of k are in the reciprocal axes of the conventional cell.", "The remaining notes are on the crystal's structure and ground state.", "The gap in r²SCAN+rVV10 is typically 20 to 30% too narrow, by our tests.", "With spin–orbit coupling a gap in r²SCAN+rVV10 is usually too narrow, so it needn't be nearer the real one than the gap without."], "values": {"r²SCAN_gap_without_the_coupling_eV": 1.19, "r²SCAN_gap_with_the_coupling_eV": 0.93, "valence_top_at": "near k = (0, 0.4, 0.39)", "conduction_bottom_at": "Γ", "valence_spin_splitting_meV": 0, "valence_spin_splitting_coefficient_α_eV_Å": 0, "conduction_spin_splitting_meV": 0, "conduction_spin_splitting_coefficient_α_eV_Å": 0}, "structure": {"cell": {"a": 11.047, "b": 8.486, "c": 6.56}, "sites": [["Rb", "8g", 0.1706, 0.3453, 0.25], ["Ag", "4a", 0, 0, 0], ["Bi", "4c", 0, 0.7367, 0.25]], "relaxed_in": "r²SCAN+rVV10", "starting_structure": "a calculated one, made by putting other elements into a structure from the Materials Project or the Crystallography Open Database and relaxing it with the learned potential PET-OMat"}, "ground_state": {"method": "r²SCAN+rVV10", "program": "dft", "energy_above_hull_meV_per_atom": 0, "magnetic_order": "none"}, "notes_on_the_results": {"notes": ["Without the coupling, neither edge is a threefold level that lies clear of the other bands, so no split-off energy is given."]}, "run_times": {"this_property": ["r²SCAN single point, 2 runs (8 atoms): 6 s (36 k-points) and 19 s (144 k-points) on 4 vCPUs.", "r²SCAN single point with band energies, 3 runs (8 atoms, 36 k-points): from 9 s (bands at 18 k-points) to 16 s (bands at 55 k-points) on 4 vCPUs (Intel Xeon), summing to 38 s.", "r²SCAN+SOC single point with band energies (8 atoms, 36 k-points, with a search for the band edges over many further k-points): 10 s on 16 vCPUs (AMD EPYC).", "Together these used 6.9 vCPU-minutes."]}}